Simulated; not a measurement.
{"film": "amorphous InGaZnO₄ (cooled at 270 K/ps)", "defect": "one H in an oxygen vacancy", "method": "Plane-wave PAW DFT in VASP 6.6.1, with the potentials In_d, Ga_d_GW, Zn, O and H, at 450 eV, in a periodic amorphous cell of about 72 metal atoms, made self-consistent at the one k-point (¼, ¼, ¼). Each run begins with a rough one in PBEsol, which in a charged cell gives a BRMIX warning, as it starts from neutral atoms. Every run is a single point at a structure that r²SCAN relaxed in our DFT code, in a cell that a learned potential had quenched. A defect's structure is a minimum from a search about one site. It needn't be the lowest there, nor its charge the stable one. The cell has one defect for about 100 O, and a uniform background cancels any charge. Its O are matched to the perfect film's by the least movement, which also names any vacant site, and a distance from the defect is from the nearest of that site and its H. r²SCAN and LAK are meta-GGAs, and HSE06 is a screened hybrid. A quadrupole coupling, as NMR sees it, is C_Q = eQV_zz/h, where V_zz is the largest principal value in size of the electric field gradient at the nucleus, with the atoms at rest and no spin. η is that tensor's asymmetry, from 0 to 1, and near 1 the sign of C_Q means little. Q is 2.85783 for ²H, −25.58 for ¹⁷O, 772 for ¹¹⁵In, 107 for ⁷¹Ga and 122 for ⁶⁷Zn, in mb (Pyykkö, Mol. Phys. 116, 1328, 2018), the last good to 8%. The cores are frozen, so their polarisation is left out. The atoms described are any H, any hydroxyl's O, the nearest metal to any H on metal and, where electrons are trapped, the nearby metal or pair of metals whose spheres gain most s electrons in r²SCAN. Beside an H, those must also match the metals that hold the electrons in our DFT code. If that leaves no O or no metal, the most changed one is added, which is that within 4 Å whose 1s level the defect moves most, up or down. In, Ga and Zn count as bonded to O within 2.65, 2.35 and 2.5 Å, and to H within 2.45, 2.2 and 2.25, and H to O within 1.3.", "film's_making": "The film is modelled by 8 cubic, periodic and stoichiometric cells of 168 atoms, with no surface and no hydrogen of their own. A learned potential cooled each from a melt, at 270 K/ps from 1,900 to 700 K, at no pressure. r²SCAN relaxed the cells to zero pressure, though a cube keeps a shear stress of about 1 GPa, and aged them: it put a vacancy (neutral, and +2) or a proton at each O, or a hydride beside each metal atom, relaxed, undid that and relaxed again, and kept any form that was over 0.04 eV lower with no O–O or metal–metal bond. A wider search can still find lower ones. A sputtered or ALD film isn't made so, and its structure may differ.", "known_errors": "Against PySCF's r²SCAN with all electrons in 11 small molecules, the gradients at In, Ga and Zn were on average 10 to 12% too small with the usual potentials, and 2 to 4% with semicore ones, which free the next s and p shells. With either they were about 4% too small at O, and 3% too large at H. In four cells of amorphous InGaZnO₄, semicore potentials raised In's by 10%, Ga's by 9% and Zn's by 4%. No value here is corrected for that. In five defects' cells with the usual potentials, a cutoff of 600 eV or four k-points moved an element's in r²SCAN by under 1% on average. No larger cell was tried, and no second code has repeated a film.", "lab_check": "Against seven measured couplings of Zn, Ga and O in crystalline oxides and hydroxides, r²SCAN's median miss was 20%, which misses our bar of 15%, LAK's 20% and HSE06's 18%. r²SCAN's were 20 to 26% too small at three Ga, 43% at the one Zn, and up to 17% too large at three O. With semicore potentials, which we tried afterwards, its median miss was 18%. We found none at In or H, or in a film.", "series": "Quadrupole couplings: single H atoms in oxygen vacancies in amorphous InGaZnO₄ (cooled at 270 K/ps)", "cell": {"name": "cell 1, site 88", "atoms_with_no_defect": "In24 Ga24 Zn24 O96", "side_Å": 13.06, "film's_density_g/cm³": 5.75}, "charge": "+1", "hydrogen_is": "H on metal", "metals_about_the_vacant_site_in_the_perfect_film": "In2Ga", "atoms_within_4_Å_of_the_defect_or_described_below,_by_their_numbers_in_this_cell,_xyz_in_Å": "the vacant site: 0.42 0.20 0.47; H 167: 0.00 0.00 0.00; Ga 41: -0.93 -1.09 0.65; In 1: 0.12 2.07 1.33; O 133: 1.80 1.03 2.13; In 6: 2.90 0.54 0.45; O 88: -0.18 -1.92 2.05; O 153: 1.43 2.66 -0.16; O 115: -1.61 2.27 0.13; O 164: -0.37 1.26 -2.46; O 138: 2.62 -1.53 0.24; O 163: -2.36 -0.23 1.56; O 81: -2.06 -2.13 -0.34; Ga 24: -2.01 1.57 -1.59; O 123: 2.87 0.89 -1.60; O 75: -3.00 0.07 -1.74; In 18: 1.57 -2.88 1.65; In 5: 1.50 2.28 -2.23; Ga 42: 0.05 -0.05 -3.69; O 148: -1.14 2.56 2.95; O 127: 1.53 -1.04 -3.29; Ga 30: 2.24 0.28 3.79; Zn 68: -2.71 1.57 2.26; O 159: 2.20 -1.51 3.51; In 22: -3.81 -0.88 0.03", "nuclei": [{"nucleus": "²H of atom 167", "is": "an H on metal", "neighbours_(and_how_many_O_each_metal_has)": "Ga at 1.58 Å (3 O); nearest O at 2.78 and 2.79 Å", "C_Q_MHz": {"r²SCAN": 0.071, "LAK": 0.075, "HSE06": 0.072}, "η": {"r²SCAN": 0.08, "LAK": 0.07, "HSE06": 0.08}}, {"nucleus": "¹⁷O of atom 133", "is": "the most changed O within 4 Å", "neighbours_(and_how_many_O_each_metal_has)": "Ga at 1.87 Å (4 O), In at 2.07 Å (5 O), In at 2.14 Å (5 O)", "from_the_defect_Å": 2.31, "in_the_perfect_film": "Ga at 1.86 Å (4 O), In at 2.15 Å (6 O), In at 2.35 Å (6 O), In at 2.45 Å (6 O)", "moved_from_there_Å": 0.62, "in_the_perfect_film_in_r²SCAN": {"C_Q_MHz": 3.2, "η": 0.52}, "C_Q_MHz": {"r²SCAN": 5.17, "LAK": 4.78, "HSE06": 5.44}, "η": {"r²SCAN": 0.22, "LAK": 0.22, "HSE06": 0.22}}, {"nucleus": "⁷¹Ga of atom 41", "is": "the nearest metal to an H on metal", "neighbours": "O at 1.80, 1.83 and 1.90 Å; H at 1.58 Å; nearest metal In at 2.95 Å", "from_the_defect_Å": 1.58, "in_the_perfect_film": "O at 1.80, 1.81, 1.84 and 1.91 Å; nearest metal In at 3.00 Å", "moved_from_there_Å": 0.13, "in_the_perfect_film_in_r²SCAN": {"C_Q_MHz": 23.4, "η": 0.45}, "C_Q_MHz": {"r²SCAN": 25.7, "LAK": 25.5, "HSE06": 26.4}, "η": {"r²SCAN": 0.41, "LAK": 0.39, "HSE06": 0.39}}], "other_atoms_within_4_Å": {"columns": "the atom (and its neighbours), its distance from the defect in Å, C_Q in MHz in the perfect film in r²SCAN, the same here in r²SCAN, LAK and HSE06, and η here in r²SCAN", "rows": ["In 1 (5 O, was 6 O) 2.09 -188 322 320 336 0.40", "In 6 (5 O, was 6 O) 2.50 173 281 279 293 0.50", "O 88 (InGaZn) 2.71 5.10 5.68 5.18 5.92 0.34", "O 153 (In3Ga) 2.74 2.66 3.13 2.85 3.35 0.21", "O 115 (InGa2Zn) 2.78 2.63 3.09 2.88 3.27 0.61", "O 164 (InGa2) 2.79 6.42 6.28 5.89 6.48 0.34", "O 138 (In2Ga) 2.80 2.71 2.85 2.56 3.04 0.72", "O 163 (InGa2Zn) 2.84 0.96 0.85 0.78 -0.90 0.96", "O 81 (In2Ga) 2.99 5.85 6.10 5.64 6.35 0.73", "Ga 24 (4 O) 3.01 18.3 19.7 19.6 20.4 0.64", "O 123 (In3) 3.28 4.12 4.13 3.73 4.42 0.57", "O 75 (InGa2) 3.47 5.68 5.48 5.14 5.68 0.53", "In 18 (6 O) 3.49 -190 -211 -208 -221 0.62", "In 5 (5 O) 3.52 182 180 178 189 0.95", "Ga 42 (4 O) 3.69 30.3 30.3 30.3 31.5 0.33", "O 148 (InGaZn2) 3.76 -1.86 -2.15 -2.11 -2.17 0.50", "O 127 (In2Ga) 3.78 -4.64 4.58 -4.18 4.82 0.95", "Ga 30 (4 O) 3.78 -17.7 23.6 23.6 24.4 0.56", "Zn 68 (5 O) 3.87 24.7 25.1 25.7 25.6 0.48", "O 159 (InGa2) 3.91 4.63 4.29 4.13 4.41 0.50", "In 22 (6 O) 3.91 270 255 251 268 0.31"]}, "run_times": ["r²SCAN ground state, with core levels and field gradients, in VASP, 2 runs (168 atoms): 623 to 793 s each on 16 vCPUs (AMD EPYC).", "LAK ground state, with core levels and field gradients, in VASP (168 atoms): 769 s on 16 vCPUs (AMD EPYC).", "HSE06 ground state, with core levels and field gradients, in VASP (168 atoms): 3,236 s on 16 vCPUs (AMD EPYC)."]}